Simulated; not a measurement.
{"formula": "Y2CoInC", "space_group": "P4/mmm", "property": "relaxed structure and formation energy", "method": {"name": "r²SCAN", "program": "dft", "known_error": "On magnetic metals in our tests, it missed measured formation enthalpies by 0.08 eV per atom and volumes by 2% on average. Its competing phases and elements may have used any of our builds. Put on one zero, their energies agreed within 0.13 meV per atom in nine of ten, but about one magnetic run in fifty ended in another state."}, "notes": ["A learned potential took the relaxation's first steps, and DFT finished it. No distortion of lower symmetry was looked for, except any that an order of spins or orbitals brings, so the crystal may be unstable against one.", "The hull is built from a list of measured and predicted phases of these elements, in the same method. Most of those were relaxed by a learned potential and then loosely by DFT, which in a few left the potential's cell as it was.", "In our tests the cohesive energies of 22 transition metals missed by 0.4 eV per atom on average, and a compound carries its elements' errors in proportion.", "The states at the Fermi level are averaged over about 0.1 eV.", "Our list of phases has no other structure of this formula, so none was compared.", "r²SCAN puts the magnetic metals Cr, Fe and Co too low in energy beside many of their compounds, so one that has been made can seem unstable, most of all where that element is among its competing phases. In our tests, the formation energies of CoSb, Co₂P, Zr₂Co, HfCo₂, FeGe, FeSi and Cr₃Si lay about 0.1 to 0.2 eV per atom above measured ones, but those of Pt's alloys with Cr or Fe (CrPt₃, FePt, FePt₃ and Fe₃Pt) lay about as far below.", "r²SCAN can give a metal moments that are too large, or that the real one lacks, and can choose the wrong order."], "values": {"formation_energy_eV_per_atom": -0.425, "energy_above_hull_meV_per_atom": 89, "cohesive_energy_eV_per_atom": 5.02, "band_gap_eV": 0.0, "states_at_fermi_level_per_eV_per_atom": 0.51, "unenhanced_sommerfeld_coefficient_mJ_per_K2_per_mol_of_atoms": 1.21, "density_g_per_cm3": 6.21, "volume_Å3_per_atom": 19.43, "magnetic_order": "antiferromagnetic", "kind_of_order_is_decided_in_this_method": true, "net_moment_μB_per_formula_unit": 0.0, "dimensions_of_bonding": 3, "is_polar": false, "nearest_neighbours_Å": {"Co–C": 1.86, "Y–C": 2.56, "Y–In": 3.16}, "neighbours": {"Y": "2 C at 2.56 Å (180° apart), 4 Co at 3.16 Å, 4 In at 3.16 Å and 6 Y (4 at 3.62 and 2 at 3.71 Å)", "Co": "2 C at 1.86 Å (180° apart) and 8 Y at 3.16 Å", "In": "8 Y at 3.16 Å, 4 Co at 3.62 Å and 2 In at 3.71 Å", "C": "2 Co at 1.86 Å (180° apart) and 4 Y at 2.56 Å [CCo₂Y₄ octahedron]"}, "shortest_distances_of_other_pairs_Å": {"Co–Co": 3.71}, "lowest_mixture_of_other_formulas": [{"formula": "Y3InC", "space_group": "Pm-3m", "share_of_atoms": 0.474, "formation_energy_eV_per_atom": -0.691, "structure_is_from": "the Materials Project"}, {"formula": "YCoC2", "space_group": "Cc", "share_of_atoms": 0.21, "formation_energy_eV_per_atom": -0.387, "structure_is_by_analogy": true}, {"formula": "Y3In5", "space_group": "Pnma", "share_of_atoms": 0.168, "formation_energy_eV_per_atom": -0.621, "structure_is_from": "the Materials Project"}, {"formula": "Co", "share_of_atoms": 0.147}], "energy_above_that_mixture_meV_per_atom": 89}, "structure": {"cell": {"a": 5.114, "c": 3.715}, "sites": [["Y", "2e", 0, 0.5, 0.5], ["Co", "1a", 0, 0, 0], ["In", "1c", 0.5, 0.5, 0], ["C", "1b", 0, 0, 0.5]], "relaxed_in": "r²SCAN", "before_relaxation": {"source": "a calculated one from the Alexandria database", "space_group": "P4/mmm", "cell": {"a": 5.115, "c": 3.698}, "sites": [["Y", "2e", 0, 0.5, 0.5], ["Co", "1a", 0, 0, 0], ["In", "1c", 0.5, 0.5, 0], ["C", "1b", 0, 0, 0.5]]}}, "notes_on_the_results": {"notes": ["The formation energy is relative to hcp Y (ferromagnetic in r²SCAN, unlike the real metal; the moments lower that metal by about 40 meV per Y atom), ferromagnetic fcc Co (lower in r²SCAN than its usual form), tetragonal In and graphite."]}, "run_times": {"relaxation_and_ground_state": ["The learned potential PET-OMat, first guess at the structure, which DFT may not use (5 atoms): 9 s on 4 vCPUs (AMD EPYC).", "r²SCAN single point, 11 runs: from 6 s (5 atoms, 96 k-points, spin-polarised) to 22 s (10 atoms, 192 k-points, spin-polarised, light settings) on 4 vCPUs (AMD EPYC), summing to 1.8 min.", "r²SCAN single point, 7 runs (spin-polarised): from 11 s (10 atoms, 8×8×8 k-mesh) to 45 s (20 atoms, 256 k-points) on 16 vCPUs (AMD EPYC), summing to 2.5 min.", "r²SCAN relaxation (5 atoms, 384 k-points, spin-polarised, 5 steps): 15 s on 4 vCPUs (AMD EPYC).", "r²SCAN relaxation, 5 runs (spin-polarised): from 12 s (10 atoms, 192 k-points, 4 steps) to 31 s (20 atoms, 96 k-points, 5 steps) on 16 vCPUs (AMD EPYC), summing to 1.7 min.", "r²SCAN single point with band energies (10 atoms, 512 k-points, bands at 123 k-points, spin-polarised): 21 s on 16 vCPUs (AMD EPYC).", "Together these used 82 vCPU-minutes."]}}